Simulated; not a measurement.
{"formula": "CsTm(SeO3)Cl2", "space_group": "P2_1/c", "property": "Bader charges", "method": {"name": "r²SCAN, with Bader's analysis of the density", "program": "our DFT code", "known_error": "In our tests on ten compounds of lanthanides with 4f in the core, our DFT code's charge on the lanthanide was 0.03 to 0.08 e higher than VASP's, and no other element's differed by more."}, "notes": ["A Bader charge is not an oxidation state: in a salt it's usually smaller, and in an alloy it also counts how the atoms share the space.", "Our own script averages the atoms' charges, and gives any maximum of the density on a bond between two like atoms of a non-metal or metalloid to those atoms.", "The remaining notes are on the crystal's structure and ground state.", "Tm is calculated as trivalent, with its 4f electrons held in the core, so their moment and levels are left out. Its PAW file is pslibrary's, regenerated with an added f projector that was set by agreement with VASP.", "Tm's empty 4f level may really lie below the conduction band, and narrow the gap.", "The gap in r²SCAN is usually too narrow, unless a real 4f level lies inside it."], "values": {"mean_charges_e": {"Cs": 0.89, "Tm": 2.25, "Se": 2.1, "Cl": -0.79, "O": -1.21}, "mean_basin_volumes_Å3": {"Cs": 38.6, "Tm": 12.6, "Se": 18.5, "Cl": 35.8, "O": 15.1}}, "structure": {"cell": {"a": 6.568, "b": 6.87, "c": 17.923, "beta": 102.55}, "sites": [["Cs", "4e", 0.2471, 0.2069, 0.0564], ["Tm", "4e", 0.136, 0.6696, 0.2573], ["Se", "4e", 0.3621, 0.1753, 0.2928], ["Cl", "4e", 0.1184, 0.6844, 0.1109], ["Cl", "4e", 0.2278, 0.6473, 0.4061], ["O", "4e", 0.1774, 0.1541, 0.754], ["O", "4e", 0.183, -0.0074, 0.265], ["O", "4e", 0.4867, 0.6643, 0.271]], "relaxed_in": "r²SCAN", "starting_structure": "a measured one from the Crystallography Open Database"}, "ground_state": {"method": "r²SCAN", "program": "our DFT code", "energy_above_hull_meV_per_atom": 0, "magnetic_order_without_4f_moments": "none"}, "notes_on_the_results": {"notes": ["The basins leave out 5% of the cell, where the density is under 0.001 electrons per bohr³."]}, "run_times": {"this_property": ["Our DFT code, r²SCAN single point with Bader charges (32 atoms, 60 k-points): 37 s on 16 vCPUs (AMD EPYC)."]}}